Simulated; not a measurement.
{"formula": "WMoTe2S2", "space_group": "P-6m2", "property": "orbital make-up of the electronic states", "method": {"name": "r²SCAN+rVV10, with Löwdin's projections of the states", "program": "our DFT code", "known_error": "In our tests on 61 crystals, our DFT code and VASP agreed within 0.05 eV on a centre and 1 point on a share nine times in ten, but another choice of orbitals often changes a share by 10 to 60% of itself, and typically moves a centre by 0.1 eV, or by 0.3 for an early metal's d and 0.7 for a metal's p."}, "notes": ["Our DFT code projects the states on free atoms' orbitals, made orthogonal by Löwdin's method, and our own script averages over energy, so counts and shares are approximate.", "A shell's centre is the mean energy of the middle 80% of its filled states, over all its element's atoms, and its marks are the means around their 10% and 90% points. Its count includes its share of the bonds, so a formally empty shell has one too.", "Energies are from the Fermi level, and states are counted down to −17 eV. A shell may have gaps between its marks, so its centre is a mean and needn't be a level. Weight in a distant band can pull a mark far out, and the centre too.", "Densities of states are of both spins, and are converged to about 5%, except beside narrow peaks and in dips. Those at the Fermi level are averaged over about 0.1 eV, so beside a steep edge they take in its tail.", "The rest of the states lies in shells that aren't named, such as most elements' outer s, or in no orbital, as between the atoms. Most metals' empty p shells aren't projected on, so their neighbours' counts and shares take in part of that weight.", "These states are calculated without spin–orbit coupling, which would split Te 5p and W 5d."], "caution": "The crystal's structure or ground state is in some doubt; see the notes after the results.", "values": {"filled_shells": {"W 5d": {"electrons_per_atom": 4.8, "centre_eV": -4.32, "lower_mark_eV": null, "upper_mark_eV": -1.7}, "Mo 4d": {"electrons_per_atom": 5.5, "centre_eV": -2.45, "lower_mark_eV": -6.6, "upper_mark_eV": -0.5}, "Te 5s": {"electrons_per_atom": 1.8, "centre_eV": -11.49, "lower_mark_eV": -13.1, "upper_mark_eV": -6.2}, "Te 5p": {"electrons_per_atom": 4.0, "centre_eV": -3.4, "lower_mark_eV": -6.2, "upper_mark_eV": -0.9}, "S 3p": {"electrons_per_atom": 4.4, "centre_eV": -4.76, "lower_mark_eV": -7.0, "upper_mark_eV": -2.6}}, "states_at_the_fermi_level_per_eV_per_atom": 0.059, "mean_states_per_eV_per_atom_in_ranges_from_the_fermi_level": {"−1.5 to 0 eV": 0.42, "−0.3 to 0 eV": 0.19, "0 to 0.3 eV": 0.041, "0 to 1.5 eV": 0.44}, "shares_at_the_fermi_level_percent": {"Te 5p": 62, "W 5d": 22, "Mo 4d": 9, "S 3p": 1, "the rest": 5}, "states_at_the_fermi_level_per_eV_per_atom_of_its_element": {"W 5d": 0.079, "Mo 4d": 0.032, "Te 5s": 0.0, "Te 5p": 0.11, "S 3p": 0.002}}, "structure": {"cell": {"a": 3.334, "c": 13.416}, "sites": [["W", "1a", 0, 0, 0], ["Mo", "1d", "1/3", "2/3", 0.5], ["Te", "2g", 0, 0, 0.3601], ["S", "2h", "1/3", "2/3", 0.1126]], "relaxed_in": "r²SCAN+rVV10", "starting_structure": "a calculated one from the Alexandria database"}, "ground_state": {"method": "r²SCAN+rVV10", "program": "our DFT code", "energy_above_hull_meV_per_atom": 90, "magnetic_order": "none"}, "notes_on_the_results": {"notes": ["Part of W 5d lies far down, among the s bands, which pull its lower mark down to −9.7 eV, so that isn't given as a value.", "Within 1.5 eV of the Fermi level the density of states, per eV and atom and averaged over about 0.1 eV, is highest (1.53) at the upper end of that range. Within 1.5 eV of the Fermi level it is lowest (0.039) at +0.05 eV.", "The remaining notes are on the crystal's structure and ground state.", "The ground state's bands, in r²SCAN+rVV10, touch or overlap only slightly, and that functional can close a real gap."]}, "run_times": {"this_property": ["Our DFT code, r²SCAN+rVV10 single point with density of states (6 atoms, 432 k-points, 2,645-point k-mesh for the density of states): 13 s on 16 vCPUs (AMD EPYC)."]}}